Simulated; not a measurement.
{"formula": "RbKTcBr6", "space_group": "P-31c", "property": "magnetic ordering temperature, exchange couplings and magnons", "method": {"name": "r²SCAN+rVV10 fit to collinear orders' energies, with a classical Monte Carlo", "program": "The DFT code and UppASD 6.0.2", "known_error": "On insulators in our tests, it came within a quarter of the measured ordering temperature for 8 of 17, and was mostly too high."}, "notes": ["These values belong to the calculated collinear order, which may well not be the real one, and another order would have others.", "The couplings are from the energies of collinear orders, with the relaxed crystal held. 9 runs were made, in cells of up to 36 atoms. The k-meshes have 9 to 18 points.", "The Curie–Weiss temperature is much rougher than an ordering temperature, and can have the wrong sign where couplings compete.", "A coupling's neighbours are the number of such pairs that an atom of its first site has, on average.", "With the same couplings, quantum spins S would have mean-field and Curie–Weiss temperatures (S + 1)/S times as large as these classical ones.", "The remaining notes are on the crystal's structure and ground state.", "Without a U, the gap in r²SCAN+rVV10 of a compound with moments on an open d shell can be several times too narrow.", "r²SCAN+rVV10 can choose the wrong magnetic order, or give one to a crystal that really has none."], "caution": "Some of these results are doubtful; see the notes after them.", "structure": {"cell": {"a": 7.872, "c": 12.147}, "sites": [["Rb", "2b", 0, 0, 0], ["K", "2c", "1/3", "2/3", 0.25], ["Tc", "2d", "2/3", "1/3", 0.25], ["Br", "12i", 0.0702, 0.4087, 0.6293]], "relaxed_in": "r²SCAN+rVV10", "starting_structure": "a calculated one from the Alexandria database"}, "values": {"neel_temperature_K": null, "mean_field_temperature_K": null, "curie_weiss_temperature_K": -8.1, "model_keeps_the_order": null, "magnon_bandwidth_meV": null, "mean_spins_with_what_they_induce_μB": {"Tc": 3.0}, "chief_couplings": [{"pair": "Tc–Tc", "distance_Å": 7.59, "neighbours": 6, "spins": "67% opposed", "J_meV": -0.11}, {"pair": "Tc–Tc", "distance_Å": 7.87, "neighbours": 6, "spins": "67% opposed", "J_meV": -0.24}]}, "ground_state": {"method": "r²SCAN+rVV10", "program": "dft", "energy_above_hull_meV_per_atom": 99, "magnetic_order": "antiferromagnetic"}, "notes_on_the_results": {"notes": ["They are fitted to E = −Σ J e·e over pairs of unit vectors, so a positive J favours parallel spins. There are 2 couplings, out to 7.9 Å, which take in those of longer bonds. The fit misses the energies by 0.02 meV per spin, where those energies span 1.4 meV per spin. So large a misfit could hide weak couplings that matter, so the results are rough.", "All of one atom's couplings add up to: Tc +0.70 meV. In such a sum each counts as positive where it favours this order. In the model, parallel spins lie 1.4 meV per spin above this order, with the structure held.", "Cooled in UppASD, the model ends in a spiral or canted state, 0.03 meV per spin below this order. That gain is 8.8% of the cooled state's energy. In that state the Tc–Tc pairs at 7.87 Å that are parallel in this order have a mean cosine of −0.87, and the Tc–Tc pairs at 7.87 Å that are opposed in this order have a mean cosine of −0.26. The gain is under twice what the fit misses its own energies by, so it doesn't show which state is really lower.", "In a classical Monte Carlo (UppASD) the cooled state orders at 0.96 K, against 3.0 K in mean field. Since that state isn't the collinear order that was calculated, neither of its temperatures is given as a value. In one direction its order has next to no stiffness, since its layers or chains are hardly coupled or since couplings cancel, and a lone layer or chain of such spins never quite orders. So the Monte Carlo's figure is only an estimate: the temperature at which the order spreads across the finite sample that was simulated, or across one of its layers. Whether and where the real crystal orders would depend on its anisotropy and on quantum fluctuations, which are left out.", "The remaining notes are on the crystal's structure and ground state.", "The spins lie 7.6 Å or more apart and hardly couple, so they would be paramagnetic at all but the lowest temperatures."]}, "run_times": {"this_property": ["r²SCAN+rVV10 single point, 7 runs (36 atoms, spin-polarised): from 8 s (9 k-points) to 19 s (12 k-points) on 16 vCPUs, summing to 90 s.", "r²SCAN+rVV10 single point, 2 runs (18 atoms, 18 k-points, spin-polarised): 10 to 13 s each on 4 vCPUs (AMD EPYC).", "UppASD, classical Heisenberg Monte Carlo temperature scan with the model's ground state (4 spins and 24 couplings per cell, supercells of some thousands of spins): 30 s on 16 vCPUs (Intel Xeon).", "Together these used 34 vCPU-minutes."]}}